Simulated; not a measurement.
{"formula": "Li4Sr3P4", "space_group": "Immm", "property": "relaxed structure and formation energy", "method": {"name": "r²SCAN", "program": "dft", "known_error": "On compounds other than oxides and halides in our tests, it missed measured formation enthalpies by 0.06 eV per atom and volumes by 1.6% on average. Its competing phases and elements may have used any of our builds. Put on one zero, their energies agreed within 0.13 meV per atom in nine of ten, but about one magnetic run in fifty ended in another state."}, "notes": ["A learned potential took the relaxation's first steps, and DFT finished it. No distortion of lower symmetry was looked for, except any that an order of spins or orbitals brings, so the crystal may be unstable against one.", "The hull is built from a list of measured and predicted phases of these elements, in the same method. Most of those were relaxed by a learned potential and then loosely by DFT, which in a few left the potential's cell as it was.", "A label such as Sr1 counts that element's sites, in the structure's order.", "The formation energy is relative to bcc Li, fcc Sr (ferromagnetic in r²SCAN, unlike the real metal; the moments lower that metal by about 8 meV per Sr atom) and black P (measured enthalpies usually start from red P or else from white P, which lies higher).", "Our list of phases has no other structure of this formula, so none was compared."], "caution": "Some of these results are doubtful; see the notes after them.", "values": {"formation_energy_eV_per_atom": -1.089, "energy_above_hull_meV_per_atom": 0, "cohesive_energy_eV_per_atom": 3.38, "band_gap_eV": 0.44, "gap_is_direct": false, "least_direct_gap_eV": 0.53, "density_g_per_cm3": 3.13, "volume_Å3_per_atom": 19.96, "magnetic_order": "none", "dimensions_of_bonding": 3, "is_polar": false, "nearest_neighbours_Å": {"P–P": 2.27, "Li–P": 2.62, "Li–Sr": 3.1, "Sr–P": 3.1}, "neighbours": {"Li": "4 P (2 at 2.62, 1 at 2.64 and 1 at 2.76 Å), 1 Li at 2.66 Å and 3 Sr (2 at 3.10 and 1 at 3.12 Å) [LiP₄ tetrahedron, angles 106 to 114°]", "Sr1": "6 P (2 at 3.10 and 4 at 3.16 Å), 8 Li at 3.65 Å and 4 Sr at 3.90 Å [SrP₆ octahedron]", "Sr2": "6 Li (4 at 3.10 and 2 at 3.12 Å), 8 P (4 at 3.13, 2 at 3.19 and 2 at 3.60 Å) and 3 Sr (1 at 3.83 and 2 at 3.90 Å)", "P1": "1 P at 2.27 Å, 2 Li at 2.76 Å and 6 Sr (4 at 3.13 and 2 at 3.16 Å)", "P2": "6 Li (4 at 2.62 and 2 at 2.64 Å) and 5 Sr (1 at 3.10, 2 at 3.19 and 2 at 3.60 Å)"}, "lowest_mixture_of_other_formulas": [{"formula": "LiSrP", "space_group": "P6_3/mmc", "share_of_atoms": 0.545, "formation_energy_eV_per_atom": -1.156, "structure_is_from": "the Materials Project"}, {"formula": "Li2SrP2", "space_group": "I4/mmm", "share_of_atoms": 0.455, "formation_energy_eV_per_atom": -0.982, "structure_is_from": "OQMD"}], "energy_above_that_mixture_meV_per_atom": -12}, "structure": {"cell": {"a": 4.406, "b": 6.802, "c": 14.655}, "sites": [["Li", "8l", 0, 0.3046, 0.323], ["Sr", "2a", 0, 0, 0], ["Sr", "4j", 0.5, 0, 0.3695], ["P", "4h", 0, 0.1671, 0.5], ["P", "4i", 0, 0, 0.2117]], "relaxed_in": "r²SCAN", "before_relaxation": {"source": "a calculated one, made by putting other elements into a structure from the Materials Project or the Crystallography Open Database and relaxing it with the learned potential PET-OMat", "space_group": "Immm", "cell": {"a": 4.4, "b": 6.799, "c": 14.676}, "sites": [["Li", "8l", 0, 0.3055, 0.3233], ["Sr", "2a", 0, 0, 0], ["Sr", "4j", 0.5, 0, 0.3706], ["P", "4h", 0, 0.1686, 0.5], ["P", "4i", 0, 0, 0.212]]}}, "notes_on_the_results": {"notes": ["With a gap as narrow as this crystal's, r²SCAN can put the wrong valley lowest, as it does in Ge.", "Through its 4 P, Li shares faces with 3 Sr, edges with 3 Li and 2 Sr, and corners with 10 Li (Li–P–Li 104 to 158°) and 8 Sr. Through its 6 P, Sr1 shares faces with 4 Sr, edges with 8 Li and 2 Sr, and corners with 4 Li and 12 Sr (Sr–P–Sr 136 to 139°). Through its 8 P, Sr2 shares faces with 6 Li and 5 Sr, edges with 6 Sr, and corners with 14 Li and 8 Sr.", "The relaxed crystal is itself among the listed phases, one built by analogy.", "No moments survive from a start with parallel spins.", "The band gap is indirect, from the zone-boundary point k = (0, 0, 1) to a point near k = (0, 0.5, 0.04). The least direct gap lies at a point near k = (0, 0.49, 0.03). Here k is in the reciprocal axes of the conventional cell.", "In r²SCAN, a gap as narrow as this crystal's is often half the real one, or less."]}, "run_times": {"relaxation_and_ground_state": ["The learned potential PET-MAD, first guess at the structure, which DFT may not use (11 atoms): 9 s on 4 vCPUs (AMD EPYC).", "r²SCAN single point, 2 runs (11 atoms): 10 s (48 k-points, spin-polarised) and 12 s (200 k-points) on 4 vCPUs (AMD EPYC).", "r²SCAN relaxation (11 atoms, 96 k-points, 4 steps): 9 s on 16 vCPUs (AMD EPYC).", "r²SCAN single point with band energies (11 atoms, 120 k-points, bands at 109 k-points): 6 s on 16 vCPUs (AMD EPYC).", "r²SCAN single point with band energies, 4 runs (11 atoms, 120 k-points): from 5 s to 8 s (both of those: bands at 22 k-points) on 4 vCPUs (AMD EPYC), summing to 27 s.", "Together these used 7.9 vCPU-minutes."]}}